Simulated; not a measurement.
{"formula": "BaLaCuTe2S", "space_group": "Cmcm", "property": "dielectric response", "method": {"name": "r²SCAN perturbation theory for the field, and r²SCAN+rVV10 finite displacements for the vibrations, at 0 K", "program": "dft", "known_error": "In our tests against measurements, in r²SCAN, electronic permittivities over 5, in transition metals' compounds, were typically 16% too high (12 crystals)."}, "notes": ["In our tests on crystals that have gaps under 1.5 eV and no Pb or Bi, the electronic permittivity was up to 40% off.", "Our six compounds of Cu had electronic permittivities 15 to 38% too high.", "The indices and the reflectance, at normal incidence, hold well below the gap and above the vibrations, and the polarisability is by Clausius and Mossotti's relation. A single permittivity is a mean over directions, and the single index and the reflectance follow from the mean electronic permittivity. The principal indices are listed lowest first, and the birefringence is their spread.", "Tensors have x along a and y in the plane of a and b, and a Born tensor is that of the atom at its site's listed position, with a row for each direction of the field.", "The listed frequencies are harmonic, at Γ and transverse, with each degenerate set given once, and a negative one is imaginary. Stability away from Γ wasn't calculated.", "The values leave out spin–orbit coupling.", "The remaining notes are on the crystal's structure and ground state.", "r²SCAN+rVV10 puts Cu's and Ag's filled d levels too high, so such a compound's gap is typically 0.6 to 1.1 eV too narrow, and can close.", "With spin–orbit coupling a gap in r²SCAN+rVV10 is usually too narrow, so it needn't be nearer the real one than the gap without."], "caution": "Some of these results are doubtful; see the notes after them.", "values": {"static_permittivity": null, "electronic_permittivity": 7.61, "ionic_permittivity": null, "refractive_index": 2.76, "principal_refractive_indices": [2.713, 2.77, 2.791], "birefringence": 0.078, "reflectance_below_the_gap": 0.219, "electronic_polarisability_Å3_per_formula_unit": 29.0, "static_permittivity_tensor": null, "electronic_permittivity_tensor": [[7.79, 0, 0], [0, 7.36, 0], [0, 0, 7.67]], "born_charges_e": [{"site": "Ba", "mean": 2.86, "tensor": [[2.44, 0, 0], [0, 3.43, 0], [0, 0, 2.71]]}, {"site": "La", "mean": 3.86, "tensor": [[4.3, 0, 0], [0, 2.79, 0.73], [0, 0.54, 4.47]]}, {"site": "Cu", "mean": 0.57, "tensor": [[0.76, 0, 0], [0, 0.52, 0], [0, 0, 0.43]]}, {"site": "Te", "mean": -2.31, "tensor": [[-2.55, 0, 0], [0, -2.32, 0.27], [0, 0.58, -2.04]]}, {"site": "S", "mean": -2.68, "tensor": [[-2.4, 0, 0], [0, -2.09, 0], [0, 0, -3.54]]}], "infrared_active_frequencies_cm-1": [-34, 57, 78, 82, 83, 89, 95, 118, 123, 134, 149, 151, 155, 160, 198, 242], "permittivity_that_each_adds": null, "other_optical_frequencies_cm-1": [-34, 52, 62, 68, 76, 79, 82, 99, 106, 117, 121, 124, 144, 146, 149, 196, 286], "highest_polar_longitudinal_frequency_cm-1": 279}, "structure": {"cell": {"a": 4.382, "b": 14.683, "c": 10.999}, "sites": [["Ba", "4c", 0, 0.2811, 0.25], ["La", "4a", 0, 0, 0], ["Cu", "4c", 0, 0.5289, 0.25], ["Te", "8f", 0, 0.3527, 0.5702], ["S", "4c", 0, 0.9428, 0.25]], "relaxed_in": "r²SCAN+rVV10", "starting_structure": "a calculated one from the Open Quantum Materials Database"}, "ground_state": {"method": "r²SCAN+rVV10", "program": "dft", "energy_above_hull_meV_per_atom": 43, "magnetic_order": "none"}, "notes_on_the_results": {"notes": ["The least direct gap is only 1.39 eV in r²SCAN+rVV10, whose gaps are usually too narrow, so the electronic permittivity and the figures that grow with it may be too large. In our tests r²SCAN's ε∞ was 7% above measurement in GaAs, but 29% in Cu₂O, whose band edge has d states.", "The static permittivity is too unsure to count as a result. A vibration at Γ is imaginary, at 34i cm⁻¹, so in r²SCAN+rVV10 the crystal would distort, unless zero-point motion or heat holds it. The ions' response holds only at a minimum. Moving the atoms along the vibration at 34i cm⁻¹ would lower the space group to Ama2. From the electrons and the real vibrations alone, the static permittivity would be 14.6 along a, 13.4 along b and 14.5 along c, with a mean of 14.2. That leaves out a polar vibration that came out imaginary or at zero, so a real crystal's value may be far higher for a field along that vibration's dipole.", "The lowest optical vibration's kinetic energy is 89% Cu, and the highest one's 99% S.", "The structure's symmetry forbids piezoelectricity."]}, "run_times": {"this_property": ["r²SCAN+rVV10 finite-difference Γ-point phonons with their ground state, 2 runs (12 atoms): 1.7 min (80 k-points) and 5.1 min (288 k-points) on 16 vCPUs (AMD EPYC).", "r²SCAN DFPT permittivity and Born charges with their ground state (12 atoms, 80 k-points, further k-points of its own for the field's response): 66 s on 16 vCPUs (AMD EPYC).", "Together these used 2.1 vCPU-hours."]}}